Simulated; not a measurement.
{"formula": "MgCu6Si2", "space_group": "P4/mmm", "property": "Bader charges", "method": {"name": "r²SCAN, with Bader's analysis of the density", "program": "our DFT code", "known_error": "In our tests on over 100 crystals, our DFT code's and VASP's mean charges of an element differed by 0.01 e in the median, and by about 0.3 e at most, in perchlorates, where our DFT code's match a calculation with all the electrons."}, "notes": ["Sites are numbered by element in the order of the structure's list, and are given only where an element's atoms differ by 0.05 e or more.", "A Bader charge is not an oxidation state: in a salt it's usually smaller, and in an alloy it also counts how the atoms share the space.", "Our own script averages the atoms' charges, and gives any maximum of the density on a bond between two like atoms of a non-metal or metalloid to those atoms.", "Electrons between the atoms, as in an electride, count as an atom's unless the density has a maximum there."], "structure": {"cell": {"a": 3.966, "c": 7.694}, "sites": [["Mg", "1a", 0, 0, 0], ["Cu", "1b", 0, 0, 0.5], ["Cu", "1d", 0.5, 0.5, 0.5], ["Cu", "4i", 0, 0.5, 0.304], ["Si", "2h", 0.5, 0.5, 0.1493]], "relaxed_in": "r²SCAN", "starting_structure": "a calculated one from the Alexandria database"}, "values": {"mean_charges_e": {"Mg": 1.66, "Cu": -0.15, "Si": -0.37}, "charges_of_unlike_sites_e": {"Cu1": -0.05, "Cu2": 0.02, "Cu3": -0.22}, "mean_basin_volumes_Å3": {"Mg": 6.4, "Cu": 13.0, "Si": 18.2}}, "ground_state": {"method": "r²SCAN", "program": "our DFT code", "energy_above_hull_meV_per_atom": 107, "magnetic_order": "none"}, "run_times": {"this_property": ["Our DFT code, r²SCAN single point with Bader charges (9 atoms, 810 k-points): 50 s on 4 vCPUs (Intel Xeon)."]}}